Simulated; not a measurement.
{"formula": "In3GaSb4", "space_group": "P-43m", "property": "lattice thermal conductivity", "of": {"temperature_K": 600}, "method": {"name": "the phonons' Boltzmann equation with three-phonon, four-phonon and isotope scattering, and wave-like tunnelling between branches, on forces from r²SCAN+rVV10", "program": "The DFT code, phono3py 4.13 and FourPhonon 1.3, with our own scripts for the force constants", "known_error": "In our test of r²SCAN near 300 K on 44 crystals that are bonded in three dimensions, it lay typically 13% above single crystals' measured values and 50% above polycrystals', and one in ten was off by a factor of 2."}, "notes": ["The conductivity is the ordered model's. Scattering by disorder is left out, so the disordered alloy's may be several times lower, above all where it mixes unlike masses.", "The conductivity is a mean over directions, for the perfect lattice as it is at 0 K, whether or not that survives to this temperature.", "The force constants were fitted to the forces in 78 randomly displaced supercells, without the long-range forces of Born charges, for which the crystal's gap in r²SCAN+rVV10 is too narrow.", "The strongest bonds set the cubic forces' share, which says little of a loosely held atom.", "The carriers' medians are weighted by the heat that each mode carries, and that of the free path needn't be the product of the other two. These medians follow whichever modes still carry the heat, so more scattering can raise them.", "Branches are counted from the lowest at each wavevector.", "The phonons' mesh has 1,331 wavevectors, and a listed mode's share of the heat is that of all its equivalent wavevectors together. The modes nearest Γ also stand for the longer waves that the mesh misses, so their shares, and those of the lowest frequencies, depend on the mesh. The four-phonon rates are sampled at random, so the lifetime and share of a mode that is scattered mostly that way can be far off.", "Tunnelling between branches is in the conductivity, and is left out of the shares of the heat and of the medians. Tunnelling isn't calculated again for any figure in grains, with one isotope or without four-phonon scattering.", "The grains' walls are taken to scatter every phonon.", "Wavevectors q are in the reciprocal axes of the conventional cell.", "The values leave out spin–orbit coupling.", "The remaining notes are on the crystal's structure and ground state.", "With spin–orbit coupling a gap in r²SCAN+rVV10 is usually too narrow, so it needn't be nearer the real one than the gap without."], "caution": "The crystal's structure or ground state is in some doubt; see the notes after the results.", "structure": {"cell": {"a": 6.418}, "sites": [["In", "3c", 0, 0.5, 0.5], ["Ga", "1a", 0, 0, 0], ["Sb", "4e", 0.2409, 0.2409, 0.2409]], "relaxed_in": "r²SCAN+rVV10", "starting_structure": "an ordered model of a disordered alloy, made by putting other elements into a structure from the Materials Project or the Crystallography Open Database and relaxing it with the learned potential PET-OMat"}, "values": {"conductivity_W_per_m_K": 5.0, "isotopically_pure_conductivity_W_per_m_K": 5.0, "conductivity_in_100_nm_grains_W_per_m_K": 2.7, "lattice_thermal_diffusivity_mm2_per_s": 4.0, "isochoric_heat_capacity_MJ_per_m3_K": 1.24, "heat_carriers": {"median_free_path_nm": 76, "median_speed_km_per_s": 1.9, "median_lifetime_ps": 42, "percent_of_heat_capacity_that_carries_half_the_heat": 1.1}, "frequency_below_which_heat_is_carried_cm-1": {"50%": 30, "90%": 75}, "percent_of_heat_by_frequency_cm-1": {"0 to 20": 26, "20 to 40": 42, "40 to 60": 17, "60 to 80": 5, "80 to 100": 4, "100 to 120": 2, "over 120": 3}, "percent_of_heat_by_branch": {"1": 25, "2": 28, "3": 19, "4": 2, "5": 2, "6": 3, "7 to 24": 20}, "modes_that_carry_the_most_heat": [{"branch": 3, "at": "q = (1/11, 0, 0)", "equivalent_wavevectors": 6, "frequency_cm-1": 17, "speed_km_per_s": 3.5, "lifetime_ps": 200, "percent_of_heat": 6.6}, {"branch": 3, "at": "q = (1/11, 1/11, 0)", "equivalent_wavevectors": 12, "frequency_cm-1": 26, "speed_km_per_s": 3.7, "lifetime_ps": 92, "percent_of_heat": 5.8}, {"branch": 2, "at": "q = (1/11, 1/11, 0)", "equivalent_wavevectors": 12, "frequency_cm-1": 15, "speed_km_per_s": 2.2, "lifetime_ps": 180, "percent_of_heat": 4.2}, {"branch": 2, "at": "q = (1/11, 0, 0)", "equivalent_wavevectors": 6, "frequency_cm-1": 11, "speed_km_per_s": 2.2, "lifetime_ps": 250, "percent_of_heat": 3.3}, {"branch": 1, "at": "q = (1/11, 0, 0)", "equivalent_wavevectors": 6, "frequency_cm-1": 11, "speed_km_per_s": 2.2, "lifetime_ps": 250, "percent_of_heat": 3.3}, {"branch": 1, "at": "q = (1/11, 1/11, 0)", "equivalent_wavevectors": 12, "frequency_cm-1": 11, "speed_km_per_s": 1.6, "lifetime_ps": 270, "percent_of_heat": 3.1}, {"branch": 1, "at": "q = (2/11, 1/11, 0)", "equivalent_wavevectors": 24, "frequency_cm-1": 19, "speed_km_per_s": 2.0, "lifetime_ps": 96, "percent_of_heat": 2.8}, {"branch": 2, "at": "q = (2/11, 1/11, 0)", "equivalent_wavevectors": 24, "frequency_cm-1": 23, "speed_km_per_s": 2.0, "lifetime_ps": 75, "percent_of_heat": 2.3}], "heat_capacity_weighted_anharmonic_linewidth_percent_of_frequency": 2.1, "cubic_forces_at_classical_thermal_displacements_percent_of_harmonic": 26, "four_phonon_percent_of_heat_carrying_phonons_scattering": 30, "tunnelling_percent_of_conductivity": 3}, "ground_state": {"method": "r²SCAN+rVV10", "program": "dft", "energy_above_hull_meV_per_atom": 12, "magnetic_order": "none"}, "notes_on_the_results": {"notes": ["The conductivity would be 52% higher without four-phonon scattering, and 1% lower in the relaxation-time approximation.", "Our own correction for the longest sound waves, which phono3py's mesh samples poorly, gives 11% of the conductivity.", "A separate calculation of its harmonic spectrum, by frozen waves, found no imaginary mode at its own wavevectors.", "The remaining notes are on the crystal's structure and ground state.", "Another structure of this formula, one from Alexandria in space group I-42m, lies 7 meV per atom below the crystal.", "In r²SCAN+rVV10, a gap as narrow as this crystal's is often half the real one, or less."]}, "run_times": {"this_property": ["Drawing of randomly displaced supercells: 1 s on 4 vCPUs (Intel Xeon).", "r²SCAN+rVV10 single point, 82 runs: from 15 s (32 atoms, 18 k-points) to 45 s (40 atoms, 36 k-points) on 16 vCPUs, summing to 32 min.", "phono3py and FourPhonon, phonon Boltzmann transport with three-phonon scattering and randomly sampled four-phonon processes, after a fit of force constants to given forces (8 atoms, 1,331 three-phonon q-points): 61 s on 16 vCPUs (Intel Xeon).", "Together these used 8.8 vCPU-hours."]}}